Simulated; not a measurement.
{"material": "amorphous Zn₅₂Si₃₀W₁₈ oxide", "family": "amorphous oxide semiconductors", "design": {"base": "Zn", "second": "W", "second_percent": 18, "third": "Si", "third_percent": 30, "fourth": null, "fourth_percent": 0}, "nominal_atomic_percent": {"O": 62.41, "Si": 11.28, "W": 6.77, "Zn": 19.55}, "method": "One cell of this glass, which learned potentials quenched from the melt and DFT then relaxed. One cell's values scatter about the glass's. Springs kept the hot anions from pairing. So fast a quench leaves more disorder than a real glass has, and the composition may really crystallise or unmix. VASP then calculated the cells in r²SCAN+rVV10 at one k-point, without spin. A cell counts as relaxed if no force is over 0.15 eV/Å. A learned potential proposes how the ions follow a strain or a field, and directions in which it slides are pinned. That can leave one cell's modulus a fifth too high. The moduli are Voigt's averages, an upper bound. Neighbours are counted within 1.32 times the cation's usual distance to its three nearest anions, and their means are over the cations. The mean bond length averages each kind of bond's median. The formation energy is from the elements' crystals and molecules, whose runs had their own cutoff and k-meshes, with no correction. The electrons' responses are plain r²SCAN's. The spectrum is of independent electrons on a finer mesh, with the empty bands raised by HSE06's shift. Tauc's line is fitted where α is 30,000 to 200,000 per cm, and no gap is given where it ends well below the cells' lowest transitions. The index is at 633 nm, from ε∞ in a finite field, with that spectrum's dispersion.", "check_against_measurements": {"summary": "Against measurements on dense films and bulk glasses of oxides and oxynitrides, this method's mean error, and its root-mean-square error in a change, were: density 1% low and 5% (45 cases); Young's modulus 18% low and 21% (29 cases); index 1% high and 3% (34 cases); dielectric constant κ 3% low and 37% (76 cases); Tauc gap 13% low and 23% (31 cases, and 1 with no value). Over amorphous materials of all sorts, they were 1% high and 2% for 50 bond lengths, and 1% high and 13% for 53 coordination numbers. No formation energy or thermal conductivity was compared.", "properties": {"density": {"bar": "met", "least_change_taken_as_resolved": "12%"}, "Young's modulus": {"bar": "missed, with an error in a change of 21% (23% among films), against a bar of 11% and 64% for predicting no change", "least_change_taken_as_resolved": "26%"}, "refractive index": {"bar": "missed, with an error in a change of 4.1% among films, against a bar of 3.5% and 19% for predicting no change", "least_change_taken_as_resolved": "7%"}, "dielectric constant κ": {"bar": "missed, with an error in a change of 37% (45% among films), against a bar of 15% and 90% for predicting no change", "least_change_taken_as_resolved": "57%"}, "mean bond length": {"bar": "missed, with an error in a change of 2.7% among films, against a bar of 2% and 22% for predicting no change", "least_change_taken_as_resolved": "4%"}, "mean coordination number": {"bar": "missed, with an error in a change of 13% (15% among films), against a bar of 10% and 69% for predicting no change", "least_change_taken_as_resolved": "17%"}}}, "atoms_in_the_cell": {"O": 62, "Si": 11, "W": 7, "Zn": 19}, "density_g_per_cm3": 4.716, "youngs_modulus_gpa": 52.931, "mean_coordination": 4.135, "mean_bond_length_angstrom": 1.838, "formation_energy_ev_per_atom": -2.236, "static_dielectric_constant": 8.169, "refractive_index": 1.767, "tauc_gap_ev": 4.498, "bulk_modulus_gpa": 55.737, "shear_modulus_gpa": 19.725, "electronic_dielectric_constant": 3.032, "hse06_gap_between_levels_at_gamma_ev": 4.418, "failures": [], "structure_from_the_learned_potential": {"cubic_cell_side_angstrom": 11.08, "positions_angstrom": {"O": [[9.957, 9.112, 4.944], [4.239, 5.211, 7.712], [2.878, 9.181, 1.635], [3.341, 7.415, 8.302], [6.568, 2.752, 0.496], [0.549, 2.887, 0.161], [4.89, 5.918, 3.984], [4.702, 0.055, 1.808], [7.379, 10.749, 9.425], [9.682, 8.908, 10.86], [1.93, 1.969, 5.896], [5.358, 4.848, 1.539], [4.244, 8.722, 5.131], [10.86, 7.171, 8.802], [0.897, 5.372, 7.08], [5.02, 0.771, 9.403], [2.519, 0.957, 3.101], [10.393, 9.798, 8.418], [7.266, 7.401, 9.145], [0.905, 8.432, 3.395], [6.53, 10.476, 5.056], [3.364, 10.399, 7.222], [0.673, 6.939, 0.42], [4.234, 2.432, 7.378], [2.45, 0.552, 0.167], [8.598, 10.322, 6.716], [9.818, 2.026, 1.907], [10.578, 4.644, 2.099], [7.167, 9.761, 1.297], [8.268, 1.503, 5.307], [3.996, 2.831, 1.024], [6.471, 0.733, 7.176], [6.114, 6.731, 6.127], [10.629, 4.776, 9.594], [5.084, 6.311, 10.056], [5.78, 2.517, 3.031], [11.038, 0.377, 6.186], [3.273, 3.937, 4.442], [5.23, 8.113, 2.361], [10.237, 3.166, 7.269], [1.96, 1.222, 8.482], [9.002, 3.164, 10.815], [7.216, 2.338, 9.086], [1.494, 9.193, 9.873], [4.207, 0.601, 5.353], [0.911, 8.722, 6.638], [7.365, 6.115, 3.797], [5.04, 9.14, 10.694], [10.299, 0.857, 10.529], [7.216, 6.877, 0.608], [0.029, 2.788, 4.071], [8.765, 3.787, 3.655], [5.658, 9.167, 7.42], [7.229, 4.836, 9.926], [0.429, 10.622, 1.717], [9.447, 7.682, 2.661], [2.709, 5.763, 2.455], [9.035, 5.724, 7.205], [2.74, 6.44, 5.153], [10.562, 6.599, 4.657], [6.239, 4.185, 5.441], [2.762, 5.328, 10.131]], "Si": [[3.31, 5.501, 3.961], [7.563, 0.253, 6.035], [10.104, 3.297, 2.892], [10.148, 2.204, 0.333], [6.497, 0.911, 8.819], [6.691, 6.337, 10.255], [6.249, 5.71, 4.869], [10.513, 8.023, 3.837], [5.473, 3.244, 1.598], [7.486, 3.3, 10.353], [3.781, 6.005, 9.063]], "W": [[10.47, 4.844, 7.841], [0.12, 8.107, 10.204], [5.418, 9.51, 1.305], [3.001, 1.229, 7.048], [2.116, 10.819, 1.752], [10.492, 9.859, 6.598], [4.952, 10.01, 6.017]], "Zn": [[4.117, 6.941, 6.516], [1.088, 1.381, 10.095], [2.286, 8.984, 8.114], [6.205, 6.425, 2.238], [9.221, 10.569, 9.784], [0.293, 4.881, 0.31], [6.302, 9.119, 9.228], [3.507, 4.918, 0.74], [10.182, 2.125, 5.666], [8.479, 8.304, 1.193], [0.996, 6.843, 5.822], [1.853, 7.492, 2.089], [7.232, 2.889, 4.342], [7.456, 6.655, 7.42], [4.496, 1.145, 3.498], [1.916, 2.605, 4.061], [4.219, 1.356, 10.936], [4.447, 3.956, 6.264], [9.257, 5.742, 3.432]]}}, "structure_relaxed_by_dft": {"cubic_cell_side_angstrom": 11.048, "positions_angstrom": {"O": [[9.958, 9.101, 4.935], [4.249, 5.198, 7.703], [2.895, 9.148, 1.603], [3.331, 7.402, 8.274], [6.52, 2.73, 0.47], [0.551, 2.872, 0.183], [4.894, 5.896, 3.965], [4.672, 0.08, 1.788], [7.333, 10.729, 9.407], [9.613, 8.86, 10.812], [1.909, 1.991, 5.867], [5.369, 4.841, 1.528], [4.211, 8.7, 5.071], [10.845, 7.083, 8.758], [0.937, 5.303, 7.061], [4.972, 0.788, 9.369], [2.451, 0.935, 3.092], [10.348, 9.676, 8.445], [7.263, 7.398, 9.11], [0.956, 8.463, 3.376], [6.522, 10.428, 5.025], [3.355, 10.381, 7.183], [0.643, 6.938, 0.413], [4.249, 2.435, 7.342], [2.415, 0.536, 0.177], [8.572, 10.259, 6.724], [9.79, 1.999, 1.918], [10.557, 4.627, 2.11], [7.133, 9.771, 1.307], [8.268, 1.478, 5.308], [3.963, 2.831, 1.056], [6.441, 0.706, 7.147], [6.102, 6.741, 6.106], [10.581, 4.736, 9.584], [5.076, 6.306, 10.033], [5.769, 2.505, 3.032], [11.042, 0.359, 6.267], [3.287, 3.913, 4.402], [5.21, 8.097, 2.379], [10.194, 3.144, 7.276], [1.97, 1.243, 8.461], [8.961, 3.147, 10.81], [7.191, 2.343, 9.033], [1.488, 9.174, 9.861], [4.193, 0.612, 5.33], [0.928, 8.684, 6.637], [7.373, 6.139, 3.79], [5.006, 9.105, 10.658], [10.263, 0.854, 10.486], [7.209, 6.887, 0.605], [0.011, 2.78, 4.082], [8.711, 3.782, 3.628], [5.621, 9.122, 7.384], [7.223, 4.834, 9.897], [0.364, 10.535, 1.663], [9.463, 7.685, 2.649], [2.707, 5.747, 2.432], [9.034, 5.724, 7.15], [2.743, 6.411, 5.137], [10.59, 6.593, 4.626], [6.246, 4.191, 5.442], [2.743, 5.324, 10.111]], "Si": [[3.314, 5.485, 3.936], [7.547, 0.225, 6.019], [10.059, 3.28, 2.895], [10.117, 2.191, 0.343], [6.452, 0.919, 8.787], [6.686, 6.337, 10.223], [6.254, 5.713, 4.855], [10.533, 8.027, 3.82], [5.458, 3.236, 1.602], [7.456, 3.292, 10.314], [3.771, 5.996, 9.044]], "W": [[10.451, 4.832, 7.825], [0.093, 8.088, 10.14], [5.38, 9.49, 1.305], [2.996, 1.244, 7.013], [2.055, 10.756, 1.749], [10.463, 9.798, 6.615], [4.929, 9.978, 5.978]], "Zn": [[4.118, 6.939, 6.488], [1.079, 1.379, 10.053], [2.315, 8.997, 8.119], [6.199, 6.421, 2.227], [9.171, 10.54, 9.767], [0.289, 4.877, 0.316], [6.261, 9.097, 9.193], [3.5, 4.891, 0.744], [10.189, 2.078, 5.684], [8.455, 8.327, 1.224], [1.015, 6.816, 5.843], [1.86, 7.474, 2.054], [7.213, 2.866, 4.361], [7.462, 6.676, 7.38], [4.439, 1.163, 3.471], [1.896, 2.624, 4.03], [4.198, 1.327, 10.943], [4.445, 3.967, 6.242], [9.251, 5.743, 3.419]]}}, "run_times": ["melt and quench on the learned potential PET-MAD-S 1.6 (with VASP's single points, to correct its pressure), 6 runs (99 to 101 atoms): 1,908 to 5,540 s each on 16 vCPUs (AMD EPYC, Intel Xeon).", "r²SCAN+rVV10 relaxation in VASP, 6 runs (99 to 101 atoms): 859 to 11,840 s each on 16 vCPUs (AMD EPYC, Intel Xeon).", "r²SCAN response to a field in VASP, 4 runs (99 to 101 atoms): 1,280 to 3,815 s each on 16 vCPUs (AMD EPYC, Intel Xeon).", "r²SCAN+rVV10 force constants in VASP, 4 runs (99 to 101 atoms): 1,350 to 2,319 s each on 16 vCPUs (AMD EPYC, Intel Xeon).", "r²SCAN+rVV10 elastic constants in VASP, 6 runs (99 to 101 atoms): 1,709 to 2,323 s each on 16 vCPUs (AMD EPYC, Intel Xeon).", "HSE06 levels in VASP, 4 runs (99 to 101 atoms): 198 to 301 s each on 16 vCPUs (AMD EPYC, Intel Xeon).", "r²SCAN optical spectrum in VASP, 4 runs (99 to 101 atoms): 1,194 to 1,649 s each on 16 vCPUs (AMD EPYC, Intel Xeon).", "r²SCAN response to a field in VASP (again, by damped steps, as the Born charges had missed their sum rule) (100 atoms): 4,837 s on 16 vCPUs (AMD EPYC)."]}